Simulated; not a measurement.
{"material": "amorphous Cu₅₀Mo₅₀", "nominal_atomic_percent": {"Cu": 50.0, "Mo": 50.0}, "how_its_cells_were_made": "The learned potential PET-MAD-S 1.6 cooled 6 melts of about 100 atoms (starting temperature 1700 to 1900 K) at 14 to 45 K/ps, with its pressure corrected to DFT's, to 45% of their starting temperature, and then to 300 K in a few ps. VASP, in r²SCAN at one k-point, without spin, then relaxed each glass's atoms and volume at 0 K. So fast a quench leaves more disorder than a real glass has, and the composition may really crystallise or unmix.", "caution": "Some of these results are doubtful; see the notes after them.", "cell": "Number 3 of 6. One cell's values scatter about the glass's.", "atoms_in_the_cell": {"Cu": 50, "Mo": 50}, "structure": {"method": "A learned potential's quench, relaxed in r²SCAN by VASP.", "cubic_cell_side_angstrom": 11.168, "positions_angstrom": {"Cu": [[4.06, 9.73, 1.91], [6.14, 4.45, 0.83], [4.04, 0.18, 11.06], [5.17, 6.67, 1.19], [5.37, 10.05, 3.91], [6.65, 0.64, 10.0], [4.37, 10.81, 6.06], [8.99, 1.45, 9.94], [5.92, 1.68, 6.85], [5.58, 2.01, 0.5], [7.39, 3.85, 6.53], [2.41, 2.58, 8.2], [9.5, 4.28, 3.72], [1.65, 7.56, 9.07], [6.01, 7.96, 9.1], [7.52, 2.16, 4.83], [9.89, 3.94, 10.83], [11.02, 5.83, 9.4], [9.12, 3.52, 8.59], [5.31, 5.51, 9.97], [7.01, 4.16, 3.54], [5.03, 9.03, 11.0], [7.2, 6.38, 2.6], [10.97, 8.08, 10.71], [8.31, 0.36, 0.78], [4.62, 5.37, 3.26], [3.61, 7.15, 10.44], [4.37, 0.81, 2.36], [0.46, 3.99, 7.78], [7.84, 2.76, 0.36], [2.65, 4.36, 6.44], [1.23, 6.22, 7.11], [3.22, 6.52, 5.31], [5.13, 3.61, 5.07], [3.11, 7.69, 1.59], [7.44, 9.5, 10.71], [5.34, 1.25, 4.49], [9.63, 6.3, 0.28], [7.91, 5.13, 10.03], [2.86, 0.82, 4.19], [7.21, 7.07, 0.07], [6.11, 10.86, 1.15], [6.76, 1.66, 2.53], [6.4, 8.67, 1.89], [3.62, 2.09, 6.15], [7.75, 10.68, 3.13], [4.87, 3.15, 2.58], [4.79, 7.66, 3.54], [8.56, 4.66, 1.58], [4.39, 1.05, 8.67]], "Mo": [[0.56, 2.02, 3.34], [0.44, 4.25, 1.89], [9.56, 5.62, 7.34], [7.31, 10.67, 5.81], [8.67, 6.16, 5.21], [3.95, 6.81, 7.85], [7.27, 8.28, 4.28], [5.17, 8.33, 6.31], [10.5, 10.61, 6.71], [3.91, 3.14, 10.28], [9.58, 9.07, 4.44], [8.8, 10.32, 8.68], [10.42, 8.03, 7.21], [3.61, 9.54, 8.78], [5.93, 6.03, 5.47], [9.88, 3.07, 5.99], [6.54, 3.08, 9.13], [0.98, 1.95, 5.96], [2.62, 3.73, 3.89], [2.1, 8.74, 6.58], [2.75, 9.01, 4.11], [0.84, 10.48, 4.56], [0.5, 7.41, 4.89], [6.2, 10.33, 7.99], [1.19, 3.53, 10.37], [6.78, 5.96, 7.76], [10.99, 1.74, 0.59], [0.62, 9.89, 8.86], [10.17, 6.7, 2.83], [1.2, 6.21, 0.44], [9.64, 0.75, 4.76], [0.6, 8.68, 2.19], [8.96, 8.58, 1.63], [1.8, 0.81, 10.1], [9.22, 2.11, 2.6], [1.79, 11.06, 1.78], [2.21, 0.09, 7.31], [8.89, 7.79, 9.26], [4.86, 4.02, 7.74], [2.63, 5.08, 9.13], [2.57, 2.33, 1.41], [8.4, 1.37, 7.34], [3.24, 4.89, 0.94], [10.99, 1.53, 8.46], [1.92, 6.18, 3.1], [7.8, 8.2, 6.87], [10.57, 10.5, 11.01], [0.48, 4.76, 4.94], [10.28, 10.86, 2.35], [2.13, 9.31, 11.01]]}}, "density": {"method": "The volume that VASP's r²SCAN gave after the learned potential's quench.", "known_error": "Against 31 measured amorphous metals it was 3% high on average, and its root-mean-square error in a change was 9%.", "g_per_cm3": 9.51}, "resistivity": {"method": "Calculated by the Kubo–Greenwood formula, in r²SCAN without spin, by our plane-wave PAW DFT code, at 500 eV on a shifted 3×3×3 mesh. The formula's delta function is broadened to a half-width of 0.1 eV at 1/e of its height. The conductivity is averaged over the axes. The structure is VASP's relaxed one, with no thermal motion, so the temperature enters only by the Fermi function. Spin–orbit coupling, localisation beyond the cell, and a real sample's impurities, voids and surfaces are left out.", "known_error": "It narrowly missed our bar on 93 measured amorphous metals with under 40% of Mn, Fe and Co. It was about 10% low on average, and the root-mean-square error of the logarithm was 26% (32% among films), against 53% for one constant. By a split made afterwards, the 71 that are based on transition metals give 21% against 28%, with 83% of clearly different pairs in the right order, where our bar is 85%. All ten that measure over 300 µΩ cm came out at 0.4 to 0.7 of that. Only one of the 93 held nitrogen, and none was a boride or phosphide of an early transition metal.", "at_300_k_microohm_cm": 126.0, "at_other_broadenings_microohm_cm": {"0.05 eV": 129.0, "0.2 eV": 126.0, "0.4 eV": 123.0}, "notes_on_the_results": {"cautions": ["Among the checked alloys that were calculated at 100 to 200 µΩ cm, one constant did as well as this method (22%), so a small difference from another such alloy may not be real."]}}, "density_of_states": {"method": "Our sums over the same levels, in r²SCAN without spin, by our plane-wave PAW DFT code, each broadened by exp(−x²/s²) with s = 0.15 eV, and counting both spins.", "known_error": "It wasn't checked against measurements. A measured Sommerfeld coefficient is larger than the bare one, by the electrons' coupling to vibrations and spins.", "at_the_fermi_level_per_ev_and_atom": 0.62}, "notes_on_the_results": {"caution": ["Some or all of this alloy's cells have partly unmixed, into domains about as wide as a cell. So the values can depend on the cell's size, and needn't be a uniform glass's."]}, "run_times": ["r²SCAN ground state and Kubo–Greenwood sums in our DFT code (100 atoms): 284 s on 16 vCPUs (AMD EPYC)."]}